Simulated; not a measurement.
{"formula": "Zr5ZnSb3", "space_group": "P6_3/mcm", "property": "phonon-limited electrical resistivity", "method": {"name": "Harmonic phonons and their coupling to the electrons by linear response in r²SCAN, without spin–orbit coupling, and then the Boltzmann equation, whose result our own script scales to the converged plasma energy", "program": "dft", "known_error": "In our tests it gave 0.35 to 1.6 times the measured resistivities of 37 compounds, and typically 0.85 times."}, "notes": ["The mesh of phonons stands for a supercell 12 Å wide. The electrons' smearing of 0.4 eV, with which the phonons were calculated, can hide a weak charge-density wave. For the sums over the Fermi surface, the phonons and their coupling were interpolated onto a much denser mesh.", "The resistivity that is given without an axis is the inverse of the conductivity's mean over directions, the mean free path is a mean too, and the plasma energy a root mean square.", "In our tests on 20 superconductors, λ in r²SCAN was typically 1.5 times the value inferred from experiment."], "caution": "Some of these results are doubtful; see the notes after them.", "values": {"resistivity_300K_microohm_cm": 48, "resistivity_by_axis_300K_microohm_cm": {"a": 55, "c": 38}, "resistivity_rise_300K_percent_per_K": 0.36, "resistivity_77K_microohm_cm": 7.5, "resistivity_of_8nm_wire_along_best_of_three_axes_300K_microohm_cm": 57, "current_weighted_mean_free_path_300K_nm": 6.3, "drude_lifetime_300K_fs": 16, "electronic_thermal_conductivity_by_wiedemann_franz_300K_W_per_m_K": 15, "plasma_energy_eV": 2.5, "plasma_energy_by_axis_eV": {"a": 2.4, "c": 2.7}, "root_mean_square_fermi_speed_1e6_m_per_s": 0.36, "states_of_both_spins_at_fermi_level_per_eV_per_atom": 0.39, "electron_phonon_coupling_lambda": 0.24, "transport_electron_phonon_coupling": 0.25, "phonon_energy_below_which_half_of_the_transport_coupling_lies_meV": 17, "phonon_energy_below_which_half_of_the_resistivity_at_77K_lies_meV": 14}, "structure": {"cell": {"a": 8.635, "c": 5.847}, "sites": [["Zr", "4d", "1/3", "2/3", 0], ["Zr", "6g", 0.2677, 0, 0.25], ["Zn", "2b", 0, 0, 0], ["Sb", "6g", 0.6148, 0, 0.25]], "relaxed_in": "r²SCAN", "starting_structure": "a calculated one from the Materials Project"}, "ground_state": {"method": "r²SCAN", "program": "dft", "energy_above_hull_meV_per_atom": 0, "magnetic_order": "none"}, "notes_on_the_results": {"notes": ["The density of states is averaged over much less than 0.1 eV, and a mean over that range differs from it.", "In μΩ cm, the resistivity is 1207 times the transport coupling, λ_tr, over the square of the plasma energy in eV, times 0.96 for how fully 300 K excites the phonons, and times 1.03 for the rest: the current favours the states that scatter least, and the bands change within kT of the Fermi level. The rise with temperature and the value at 77 K are by Ziman's formula, which at 77 K lay 10 to 80% above the full Boltzmann equation in our tests.", "The wire is a square one along c, the best of three directions at right angles, whose walls scatter every electron diffusely. Wires in other directions may differ: in our two tests on cubic metals, they gave up to 7% more in NiAl, and about twice as much in ReO₃.", "The mean free path isn't scaled to the converged plasma energy, and its convergence with the mesh for the Fermi surface wasn't checked. With an eighth of the points on the mesh for the Fermi surface, the resistivity comes out within 1%, and the wire's differs by 1%. The density of states on the mesh for the Fermi surface is 4% below the converged one, so λ is probably about as much too low. The figure that is given for the states at the Fermi level is the converged one, and not the mesh's. The phonons' own mesh wasn't refined."]}, "run_times": {"this_property": ["r²SCAN single point (18 atoms, 36 k-points): 11 s on 4 vCPUs (Intel Xeon).", "r²SCAN single point (18 atoms, 324 k-points): 9 s on 16 vCPUs (Intel Xeon).", "r²SCAN relaxation (18 atoms, 175 k-points, 2 steps): 12 s on 16 vCPUs (Intel Xeon).", "r²SCAN DFPT electron–phonon coupling with its ground state, Boltzmann resistivity and Eliashberg equations (18 atoms, 6×6×6 k-mesh, 2×2×2 q-mesh, 14×14×14 fine k- and q-mesh): 23 min on 60 vCPUs (Intel Xeon).", "Together these used 24 vCPU-hours."]}}